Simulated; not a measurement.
{"material": "amorphous W₈₀Cu₁₅P₅", "nominal_atomic_percent": {"Cu": 15.0, "P": 5.0, "W": 80.0}, "how_its_cells_were_made": "The learned potential PET-MAD-S 1.6 cooled 6 melts of about 100 atoms (starting temperature 3200 to 3700 K) at 35 to 40 K/ps, with its pressure corrected to DFT's, to 45% of their starting temperature, and then to 300 K in a few ps. VASP, in r²SCAN at one k-point, without spin, then relaxed each glass's atoms and volume at 0 K. So fast a quench leaves more disorder than a real glass has, and the composition may really crystallise or unmix.", "cell": "Number 5 of 6. One cell's values scatter about the glass's.", "atoms_in_the_cell": {"Cu": 15, "P": 5, "W": 80}, "structure": {"method": "A learned potential's quench, relaxed in r²SCAN by VASP.", "cubic_cell_side_angstrom": 11.562, "positions_angstrom": {"Cu": [[8.52, 4.94, 1.42], [0.48, 10.03, 2.03], [10.03, 3.85, 7.83], [1.6, 5.89, 8.53], [0.53, 3.7, 8.95], [7.2, 10.25, 9.14], [6.77, 1.07, 3.99], [4.2, 8.54, 5.35], [9.91, 5.35, 6.13], [0.18, 0.28, 5.78], [10.97, 1.82, 7.4], [2.43, 7.43, 4.33], [0.62, 5.89, 10.57], [10.75, 5.59, 1.11], [1.47, 0.21, 3.16]], "P": [[10.18, 9.28, 3.28], [8.26, 8.05, 0.28], [3.12, 4.2, 7.95], [9.32, 1.05, 5.58], [3.57, 7.79, 8.45]], "W": [[0.81, 8.21, 9.29], [9.45, 10.22, 5.43], [0.19, 3.5, 11.48], [6.03, 3.42, 4.52], [4.95, 1.43, 6.15], [5.5, 11.45, 1.86], [7.51, 5.62, 5.16], [8.52, 3.1, 3.48], [5.61, 4.26, 7.06], [5.22, 10.68, 4.53], [7.15, 11.15, 6.26], [3.85, 4.08, 2.91], [2.0, 2.05, 7.25], [7.75, 10.2, 3.3], [9.09, 2.73, 0.27], [8.18, 2.63, 9.14], [8.34, 0.74, 1.8], [6.64, 1.44, 11.14], [9.31, 11.45, 7.92], [3.97, 1.4, 3.44], [1.62, 8.26, 0.62], [3.16, 6.32, 6.59], [4.59, 4.66, 0.47], [3.65, 6.8, 2.15], [1.6, 2.24, 4.52], [4.84, 11.29, 10.42], [9.68, 7.63, 5.04], [4.18, 2.01, 0.49], [11.0, 3.15, 2.46], [8.94, 0.17, 10.66], [10.97, 9.13, 7.17], [0.26, 10.4, 10.94], [7.82, 7.07, 9.69], [7.06, 4.46, 10.81], [0.53, 6.92, 5.93], [10.87, 1.63, 9.89], [10.35, 6.66, 8.37], [3.2, 6.85, 10.78], [4.82, 6.11, 4.64], [3.1, 9.69, 2.98], [4.6, 2.68, 9.32], [1.75, 5.32, 1.27], [0.66, 9.5, 4.72], [8.54, 7.43, 2.56], [6.39, 2.77, 1.91], [2.15, 9.24, 7.05], [10.11, 5.44, 3.6], [10.65, 3.03, 5.09], [9.7, 4.8, 10.24], [1.35, 4.96, 3.9], [2.73, 11.22, 5.49], [5.8, 7.11, 7.22], [2.61, 4.03, 10.44], [9.73, 9.38, 9.54], [5.65, 8.49, 2.84], [8.23, 8.54, 7.41], [4.29, 9.1, 0.65], [2.85, 9.78, 9.89], [6.4, 5.52, 2.62], [0.84, 4.38, 6.49], [3.47, 0.21, 8.1], [6.89, 8.39, 5.17], [5.12, 5.62, 9.43], [0.67, 11.21, 8.45], [0.27, 7.42, 2.84], [10.47, 7.57, 11.21], [1.94, 2.49, 1.67], [6.26, 1.0, 8.33], [11.28, 0.86, 0.95], [2.57, 11.28, 0.85], [6.94, 10.1, 0.26], [7.87, 5.23, 7.85], [6.1, 6.99, 0.4], [5.43, 8.47, 9.79], [2.09, 1.26, 10.32], [5.1, 9.85, 7.38], [9.61, 9.92, 1.05], [3.49, 3.72, 5.5], [10.35, 0.35, 3.44], [7.79, 2.65, 6.47]]}}, "density": {"method": "The volume that VASP's r²SCAN gave after the learned potential's quench.", "known_error": "Against 31 measured amorphous metals it was 3% high on average, and its root-mean-square error in a change was 9%.", "g_per_cm3": 17.0}, "resistivity": {"method": "Calculated by the Kubo–Greenwood formula, in r²SCAN without spin, by our plane-wave PAW DFT code, at 500 eV on a shifted 3×3×3 mesh. The formula's delta function is broadened to a half-width of 0.1 eV at 1/e of its height. The conductivity is averaged over the axes. The structure is VASP's relaxed one, with no thermal motion, so the temperature enters only by the Fermi function. Spin–orbit coupling, localisation beyond the cell, and a real sample's impurities, voids and surfaces are left out.", "known_error": "It narrowly missed our bar on 93 measured amorphous metals with under 40% of Mn, Fe and Co. It was about 10% low on average, and the root-mean-square error of the logarithm was 26% (32% among films), against 53% for one constant. By a split made afterwards, the 71 that are based on transition metals give 21% against 28%, with 83% of clearly different pairs in the right order, where our bar is 85%. All ten that measure over 300 µΩ cm came out at 0.4 to 0.7 of that. Only one of the 93 held nitrogen, and none was a boride or phosphide of an early transition metal.", "cautions": ["Some of these results are doubtful; see the notes after them."], "at_300_k_microohm_cm": 160.0, "at_other_broadenings_microohm_cm": {"0.05 eV": 177.0, "0.2 eV": 150.0, "0.4 eV": 144.0}, "notes_on_the_results": {"cautions": ["In this cell, the program found no broadening at which the conductivity is level at 300 K.", "Among the checked alloys that were calculated at 100 to 200 µΩ cm, one constant did as well as this method (22%), so a small difference from another such alloy may not be real."]}}, "density_of_states": {"method": "Our sums over the same levels, in r²SCAN without spin, by our plane-wave PAW DFT code, each broadened by exp(−x²/s²) with s = 0.15 eV, and counting both spins.", "known_error": "It wasn't checked against measurements. A measured Sommerfeld coefficient is larger than the bare one, by the electrons' coupling to vibrations and spins.", "at_the_fermi_level_per_ev_and_atom": 0.59}, "run_times": ["r²SCAN ground state and Kubo–Greenwood sums in our DFT code (100 atoms): 335 s on 16 vCPUs (AMD EPYC)."]}